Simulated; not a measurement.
{"formula": "Sr3CaRh", "space_group": "C222_1", "property": "one free layer's structure and bands, and the energy to peel it off the crystal", "method": {"name": "r²SCAN+rVV10", "program": "dft", "known_error": "In our tests its exfoliation energies lay within the wide scatter of measurements for three crystals and 35% under the one measurement for a fourth, and of gapless layers only graphene has been compared, whose work function it put 0.3 eV too low."}, "notes": ["The layer's values leave out spin–orbit coupling.", "The layer was relaxed with about 14 Å of vacuum between its images, keeping its symmetry, and wasn't tested for distortions or unstable vibrations. Its cell is converged to about 0.3% by its stress, with any steps made between relaxations in fixed cells.", "The space group and the ground state are the bulk crystal's, as are the sizes of the errors in the later notes, though their warnings about the method hold for the layer too."], "caution": "Some of these results are doubtful; see the notes after them.", "values": {"exfoliation_energy_meV_per_Å2": 48.1, "exfoliation_energy_meV_per_atom": 273, "layer_band_gap_eV": 0.0, "layer_states_at_fermi_level_per_eV_per_atom": 0.72, "layer_work_function_eV": 2.62, "layer_magnetic_order": "none", "layer_thickness_between_outermost_nuclei_Å": 4.72, "layer_strain_when_freed_percent": {"least": -1.3, "greatest": 2.0}, "layer_spacing_in_the_crystal_Å": 7.29, "shortest_contact_between_layers_Å": 4.25}, "structure": {"free_layer": {"layer_group_in_its_standard_setting": "p2_122", "cell": {"a": 6.789, "b": 8.421, "gamma": 90.0}, "columns": ["element", "x", "y", "height_Å"], "atoms": [["Sr", 0.0179, 0.2547, -2.362], ["Sr", 0.9821, 0.7453, -2.362], ["Sr", 0.5, 0.0, -1.117], ["Sr", 0.0, 0.0, 1.117], ["Sr", 0.4821, 0.2547, 2.362], ["Sr", 0.5179, 0.7453, 2.362], ["Ca", 0.5, 0.5, -0.977], ["Ca", 0.0, 0.5, 0.977], ["Rh", 0.25, 0.2586, 0.0], ["Rh", 0.75, 0.7414, 0.0]], "relaxed_in": "r²SCAN+rVV10"}, "bulk_crystal": {"cell": {"a": 8.256, "b": 14.578, "c": 6.876}, "sites": [["Sr", "4b", 0, 0.0768, 0.25], ["Sr", "8c", 0.2463, 0.3354, 0.2291], ["Ca", "4b", 0, 0.5724, 0.25], ["Rh", "4a", 0.7409, 0, 0]], "relaxed_in": "r²SCAN+rVV10", "starting_structure": "a calculated one from the Alexandria database"}}, "ground_state": {"method": "r²SCAN+rVV10", "program": "dft", "energy_above_hull_meV_per_atom": 31, "magnetic_order": "none"}, "notes_on_the_results": {"notes": ["Those differ slightly, which adds to the error of any difference between the runs, and can by itself fail a check.", "The shortest contact between the crystal's layers is Sr–Sr, which may be partly a chemical bond, unlike those in the van der Waals crystals of our tests."]}, "run_times": {"this_property": ["r²SCAN+rVV10 single point, 7 runs (10 atoms, 504 k-points): 22 to 88 s each on 16 vCPUs, summing to 4.2 min.", "r²SCAN+rVV10 single point, 4 runs (10 atoms, 56 k-points, cell with vacuum): from 32 s to 3.6 min (spin-polarised) on 16 vCPUs, summing to 8.8 min.", "r²SCAN+rVV10 relaxation in a fixed cell, 4 runs (10 atoms, 56 k-points, cell with vacuum): from 1.7 min (4 steps) to 3.4 min (5 steps) on 16 vCPUs, summing to 9.6 min.", "r²SCAN+rVV10 single point with band energies (10 atoms, 56 k-points, bands at 78 k-points, cell with vacuum): 69 s on 16 vCPUs (AMD EPYC).", "Together these used 6.3 vCPU-hours."]}}